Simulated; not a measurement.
{"material": "amorphous Hf₅₄La₄₆ oxynitride with 33% N", "nominal_atomic_percent": {"Hf": 21.43, "La": 18.26, "N": 19.9, "O": 40.41}, "how_its_cells_were_made": "The learned potential PET-MAD-S 1.6 cooled 6 melts of about 100 atoms (starting temperature 4300 to 4500 K) at 94 to 99 K/ps, with its pressure corrected to DFT's, to 45% of their starting temperature, and then to 300 K in a few ps. VASP, in r²SCAN+rVV10 without spin, then relaxed each glass's atoms and volume at 0 K. Springs kept the hot anions from pairing. So fast a quench leaves more disorder than a real glass has, and the composition may really crystallise or unmix.", "cells": 6, "density": {"method": "The volume that VASP's r²SCAN+rVV10 gave after the learned potential's quench.", "known_error": "It was 4% from the measured density (root mean square) in 45 oxide glasses and dense films.", "g_per_cm3": 7.8}, "thermal_conductivity": {"method": "Calculated by the harmonic theory of Allen and Feldman, in r²SCAN+rVV10 without spin, by our plane-wave PAW DFT code. That relaxed each cell's atoms again at its volume, to 0.003 eV/Å, and found its force constants by perturbation theory, at 500 eV and Γ. They were interpolated to 4×4×4 wavevectors, with the long-ranged forces of the Born charges. A mode's diffusivity sums its couplings to the others by the heat flux, and we gave that sum's delta function a Gaussian's standard deviation of 0.91 to 0.94 meV, which is four spacings of the lower half of the modes. The modes have Bose–Einstein statistics, and the structure is frozen at every temperature. Anharmonicity, the long free paths of sound waves, any electrons' heat and a film's interfaces are left out.", "known_error": "It usually reads low, and it failed its check on films. For about 55 bulk oxide glasses at room temperature, it gave a median 0.8 of the measured value, and 0.65 to 1.1 for eight in ten. About a quarter of those were measured as diffusivities, which we multiplied by our own heat capacities. For 19 oxide and nitride films the median was 0.8 too, but that range was 0.5 to 1.6, and it predicted the changes between one laboratory's films no better than assuming none. In–Zn and In–Ga–Zn oxides read 0.45 to 0.75, and no oxide of Hf or Zr could be checked. Other temperatures are nearly unchecked, and the cold values can be much lower still, as Si₃N₄'s was at 100 K.", "numerical_tests": "In tests on three to fourteen oxide cells each, other k-points, a higher cutoff or HSE06 moved the value at 300 K by under 2%. Twice the atoms moved Al₂O₃'s by 2%, and SiO₂'s by −1 ± 8%. VASP's force constants, with our own sum, agreed within 3% in two cells.", "at_300_k_w_per_m_k": 0.708, "its_standard_error_over_the_cells": 0.01, "by_cell_at_300_k_w_per_m_k": {"1": 0.727, "2": 0.664, "3": 0.742, "4": 0.687, "5": 0.737, "6": 0.692}, "thermal_diffusivity_at_300_k_mm2_per_s": 0.331, "by_temperature_w_per_m_k": {"100 K": 0.396, "150 K": 0.518, "200 K": 0.605, "250 K": 0.666, "300 K": 0.708, "400 K": 0.76, "500 K": 0.788, "600 K": 0.804}}, "minimum_thermal_conductivity": {"method": "Cahill and Pohl's formula, for comparison, with the speeds of sound from Voigt's averages of VASP's r²SCAN+rVV10 elastic constants. For those a learned potential proposed how the ions follow a strain.", "known_error": "For about 75 oxides and nitrides, the value at 300 K was a median 1.0 times the measured one, and 0.7 to 1.6 for eight in ten. Such cells' Young's moduli average about a fifth under the measured ones, so the speeds are probably a tenth low.", "longitudinal_and_transverse_speeds_km_per_s": [4.33, 2.2], "at_300_k_w_per_m_k": 0.73, "at_high_temperature_w_per_m_k": 0.78}, "thermodynamics": {"method": "Our harmonic sums over the same r²SCAN+rVV10 modes of our DFT code, at constant volume.", "known_error": "They weren't checked against measurements. They leave out anharmonicity, expansion, the glass transition and the configurational entropy.", "heat_capacity_j_per_g_k": {"100 K": 0.134, "150 K": 0.187, "200 K": 0.226, "250 K": 0.255, "300 K": 0.274, "400 K": 0.299, "500 K": 0.313, "600 K": 0.321}, "vibrational_entropy_at_300_k_j_per_k_and_mole_of_atoms": 23.9, "zero_point_energy_mev_per_atom": 58.6}, "vibrations": {"method": "Our sums over the same harmonic r²SCAN+rVV10 modes and Allen–Feldman diffusivities of our DFT code, with the cells pooled. A participation ratio is 1 where all atoms share a mode's energy equally.", "known_error": "They weren't checked against measurements. In four cells of various glasses, VASP's wavenumbers agreed within about 5 cm⁻¹ (root mean square). So small a cell describes the lowest band poorly, and overstates a localised mode's participation ratio.", "columns": ["per cent of the modes", "their mean diffusivity in mm²/s", "per cent of the conductivity at 300 K", "their mean participation ratio at Γ", "per cent of the infrared intensity at Γ, by the Born charges of every cell"], "by_wavenumber_per_cm": {"0 to 50": [3.3, 0.659, 8.1, 0.22, 0.3], "50 to 100": [11.3, 0.456, 19.3, 0.28, 1.3], "100 to 150": [12.8, 0.384, 18.0, 0.3, 2.8], "150 to 200": [10.5, 0.3, 11.3, 0.33, 4.7], "200 to 250": [8.2, 0.205, 5.8, 0.32, 6.4], "250 to 300": [6.8, 0.24, 5.3, 0.26, 13.6], "300 to 350": [7.1, 0.288, 6.3, 0.28, 16.8], "350 to 400": [6.8, 0.309, 6.1, 0.27, 13.6], "400 to 450": [6.3, 0.307, 5.3, 0.27, 11.8], "450 to 500": [6.2, 0.291, 4.5, 0.27, 7.2], "500 to 550": [5.7, 0.292, 3.8, 0.25, 6.7], "550 to 600": [4.5, 0.302, 2.8, 0.25, 5.7], "600 to 650": [3.2, 0.321, 1.9, 0.22, 3.7], "650 to 700": [2.6, 0.22, 1.0, 0.17, 1.8], "700 to 750": [2.4, 0.139, 0.5, 0.11, 1.6], "750 to 800": [1.3, 0.071, 0.1, 0.06, 1.0], "800 to 850": [0.8, 0.039, 0.0, 0.04, 0.7], "850 to 900": [0.2, 0.02, 0.0, 0.02, 0.3]}}, "dielectric_response": {"method": "Perturbation theory in r²SCAN+rVV10 by our DFT code, on a shifted 2×2×2 mesh, with the ions' part from the harmonic modes at Γ. One soft mode can dominate that part in a cell, so these are medians over every cell.", "known_error": "These weren't themselves checked against measurements. In 356 oxide cells both constants were a median 2% above those of a method in VASP, whose static constant erred by about 25% against measured oxides. That one was 1.6 to 1.8 times too high for five of nine films with much La or Zr, and only 0.4 to 0.6 of the four highest measured constants, those of Nb₂O₅, SrTa₂O₆, LaLuO₃ and a bismuth borate.", "electronic_dielectric_constant": 5.11, "static_dielectric_constant": 24.9, "mean_born_charges_e": {"Hf": 4.44, "La": 4.19, "N": -3.18, "O": -2.69}}, "run_times": ["r²SCAN+rVV10 relaxation, perturbation theory with a field and Allen–Feldman sums in our DFT code, 6 runs (98 to 101 atoms): 961 to 1,175 s each on 16 vCPUs (AMD EPYC)."]}